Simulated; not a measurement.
{"formula": "MgNb2O6", "space_group": "P2_1/c", "property": "electric field gradients and quadrupole couplings", "method": {"name": "r²SCAN", "program": "dft", "known_error": "In our tests on 74 crystals, 83 quadrupole couplings of various elements lay typically 10% from the measured ones, and within 25% four times in five, though small ones can be far off."}, "notes": ["The gradients are for atoms at rest. Vzz is the tensor's principal value of largest size. A coupling is the size of eQVzz/h, for the isotope's tabulated quadrupole moment Q (Stone, IAEA, INDC(NDS)-0833, 2021). A site's number counts its element's sites in the structure's order.", "The remaining notes are on the crystal's structure and ground state.", "In a wide-gap oxide of Ti, V, Nb, Ta, Mo or W, the gap in r²SCAN is typically 0 to 15% below the measured edge of absorption, by our tests."], "caution": "Some of these results are doubtful; see the notes after them.", "values": {"sites": {"Mg": {"Vzz_1e21_V_per_m2": -1.78, "asymmetry": 0.8, "isotope": "25Mg", "quadrupole_coupling_size_MHz": 8.55, "highest_NQR_line_MHz": 2.34}, "Nb": {"Vzz_1e21_V_per_m2": -7.96, "asymmetry": 0.8, "Vzz_axis": "at 50° to its shortest bond (to O)", "isotope": "93Nb", "quadrupole_coupling_size_MHz": 61.6, "highest_NQR_line_MHz": 9.71}, "O1": {"Vzz_1e21_V_per_m2": 1.51, "asymmetry": 0.63, "isotope": "17O", "quadrupole_coupling_size_MHz": 0.932, "highest_NQR_line_MHz": 0.262}, "O2": {"Vzz_1e21_V_per_m2": 1.33, "asymmetry": 0.5, "isotope": "17O", "quadrupole_coupling_size_MHz": 0.821, "highest_NQR_line_MHz": 0.236}, "O3": {"Vzz_1e21_V_per_m2": 2.7, "asymmetry": 0.85, "isotope": "17O", "quadrupole_coupling_size_MHz": 1.67, "highest_NQR_line_MHz": 0.452}}}, "structure": {"cell": {"a": 5.229, "b": 4.779, "c": 9.949, "beta": 120.06}, "sites": [["Mg", "2a", 0, 0, 0], ["Nb", "4e", 0.3192, 0.0474, 0.8144], ["O", "4e", 0.0032, 0.2289, 0.1767], ["O", "4e", 0.3361, 0.1897, 0.9974], ["O", "4e", 0.3528, 0.7415, 0.6801]], "relaxed_in": "r²SCAN", "starting_structure": "a calculated one from the Alexandria database"}, "ground_state": {"method": "r²SCAN", "program": "dft", "energy_above_hull_meV_per_atom": 81, "magnetic_order": "none"}, "notes_on_the_results": {"notes": ["By Löwdin's projections, Nb's d orbitals hold 3.00 electrons, and dxy + dx²−y² − (dxz + dyz)/2 − dz² is −0.04, with z along the axis of Vzz. These counts move charge from anions to cations, so they compare only between sites with like neighbours, and to about 0.03 electron. A positive imbalance makes Vzz more positive, but uneven p orbitals, which aren't counted, often outweigh it.", "Where the asymmetry is near 1, Vzz's sign and axis say little.", "The remaining notes are on the crystal's structure and ground state.", "The crystal lies 81 meV per atom above another structure of this formula, a measured one (COD 9012222) in space group Pbcn."]}, "run_times": {"this_property": ["r²SCAN single point with electric field gradients (18 atoms, 168 k-points): 7 s on 16 vCPUs (AMD EPYC).", "r²SCAN single point (18 atoms, 168 k-points): 9 s on 16 vCPUs (AMD EPYC).", "Together these used 4.3 vCPU-minutes."]}}